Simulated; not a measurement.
{"series": "P on Ga in β-Ga₂O₃", "what_changes": "the dopant's concentration, and with it the shape of its ordered array", "about": "These values are gathered from the members' own records, and the series may have further members that aren't given here. A pair of members is compared in the methods that have both. The methods disagree on it if two put it in opposite orders, each by more than any stated margin, and it's otherwise too close to tell if one is within that margin. Signs are counted likewise. A percentage is null where the mean size is within the margin. Agreement between methods doesn't show that they're right.", "quantities": [{"quantity": "free electrons for each dopant, with holes negative", "methods_and_checks": ["Plane-wave PAW calculations in VASP 6.6.1 (our patched build) of ordered supercells with the undoped lattice, on r²SCAN's structures (with rVV10 in a layered host), with no spin–orbit coupling. Our own script unfolds their bands onto the host's."], "members": [{"member": "1.67% of the Ga sites (6.3×10²⁰ cm⁻³)", "note": "It takes the site Ga 4i, beside 4 O.", "r²SCAN": 2.0, "TASK": 2.0, "LAK": 2.0}, {"member": "4.17% of the Ga sites (1.6×10²¹ cm⁻³)", "note": "It takes the site Ga 4i, beside 4 O. Another site or form lies close, and the other methods might prefer it. In HSE06, r²SCAN, TASK and LAK a band edge isn't well defined.", "HSE06": 0.0, "r²SCAN": 0.0, "TASK": 0.0, "LAK": 0.0}, {"member": "8.33% of the Ga sites (3.2×10²¹ cm⁻³)", "note": "It takes the site Ga 4i, beside 4 O. Another site or form lies close, and the other methods might prefer it. In HSE06, r²SCAN and LAK a band edge isn't well defined. In TASK other states lie between the host's edges, so the cell's own gap is narrower.", "HSE06": 0.0, "r²SCAN": 0.0, "TASK": 0.0, "LAK": 0.0}], "agreement": {"margin": 0.15, "all methods": {"on_each_member's_sign": {"agree": 1, "disagree": 0, "too_close_to_tell": 2}, "on_each_pair's_order": {"agree": 2, "disagree": 0, "too_close_to_tell": 1}}, "TASK against r²SCAN": {"on_each_member's_sign": {"agree": 1, "disagree": 0, "too_close_to_tell": 2}, "on_each_pair's_order": {"agree": 2, "disagree": 0, "too_close_to_tell": 1}, "mean_difference": 0.0, "mean_absolute_difference_as_percent_of_the_mean_size": 0.0, "mean_absolute_difference_in_changes_between_members_as_percent_of_their_mean_size": 0.0}, "LAK against r²SCAN": {"on_each_member's_sign": {"agree": 1, "disagree": 0, "too_close_to_tell": 2}, "on_each_pair's_order": {"agree": 2, "disagree": 0, "too_close_to_tell": 1}, "mean_difference": 0.0, "mean_absolute_difference_as_percent_of_the_mean_size": 0.0, "mean_absolute_difference_in_changes_between_members_as_percent_of_their_mean_size": 0.0}, "HSE06 against r²SCAN": {"on_each_member's_sign": {"agree": 0, "disagree": 0, "too_close_to_tell": 2}, "on_each_pair's_order": {"agree": 0, "disagree": 0, "too_close_to_tell": 1}, "mean_difference": 0.0, "mean_absolute_difference_as_percent_of_the_mean_size": null, "mean_absolute_difference_in_changes_between_members_as_percent_of_their_mean_size": null}}}, {"quantity": "the gap between the cell's own filled and empty bands, at the undoped lattice, in eV", "methods_and_checks": ["Plane-wave PAW calculations in VASP 6.6.1 (our patched build) of ordered supercells with the undoped lattice, on r²SCAN's structures (with rVV10 in a layered host), with no spin–orbit coupling. Our own script unfolds their bands onto the host's. It's over the k-points that were run, and counts the dopant's own bands. It's negative where they overlap, and isn't given where the carriers are clearly free or a band is partly filled. "], "members": [{"member": "1.67% of the Ga sites (6.3×10²⁰ cm⁻³)", "note": "It takes the site Ga 4i, beside 4 O."}, {"member": "4.17% of the Ga sites (1.6×10²¹ cm⁻³)", "note": "It takes the site Ga 4i, beside 4 O. Another site or form lies close, and the other methods might prefer it. In HSE06, r²SCAN, TASK and LAK a band edge isn't well defined.", "HSE06": 1.712, "r²SCAN": 0.988, "TASK": 1.52, "LAK": 1.137}, {"member": "8.33% of the Ga sites (3.2×10²¹ cm⁻³)", "note": "It takes the site Ga 4i, beside 4 O. Another site or form lies close, and the other methods might prefer it. In HSE06, r²SCAN and LAK a band edge isn't well defined. In TASK other states lie between the host's edges, so the cell's own gap is narrower.", "HSE06": 2.395, "r²SCAN": 1.475, "TASK": 2.279, "LAK": 1.731}], "agreement": {"margin": 0.01, "all methods": {"on_each_member's_sign": {"agree": 2, "disagree": 0}, "on_each_pair's_order": {"agree": 1, "disagree": 0}}, "r²SCAN against HSE06": {"on_each_member's_sign": {"agree": 2, "disagree": 0}, "on_each_pair's_order": {"agree": 1, "disagree": 0}, "mean_difference": -0.822, "mean_absolute_difference_as_percent_of_the_mean_size": 40.0, "mean_absolute_difference_in_changes_between_members_as_percent_of_their_mean_size": 28.7}, "TASK against HSE06": {"on_each_member's_sign": {"agree": 2, "disagree": 0}, "on_each_pair's_order": {"agree": 1, "disagree": 0}, "mean_difference": -0.154, "mean_absolute_difference_as_percent_of_the_mean_size": 7.5, "mean_absolute_difference_in_changes_between_members_as_percent_of_their_mean_size": 11.1}, "LAK against HSE06": {"on_each_member's_sign": {"agree": 2, "disagree": 0}, "on_each_pair's_order": {"agree": 1, "disagree": 0}, "mean_difference": -0.619, "mean_absolute_difference_as_percent_of_the_mean_size": 30.2, "mean_absolute_difference_in_changes_between_members_as_percent_of_their_mean_size": 13.0}}}, {"quantity": "the change in the gap between the host's band edges, at the undoped lattice, in eV", "methods_and_checks": ["Plane-wave PAW calculations in VASP 6.6.1 (our patched build) of ordered supercells with the undoped lattice, on r²SCAN's structures (with rVV10 in a layered host), with no spin–orbit coupling. Our own script unfolds their bands onto the host's. None of these functionals has the carriers' dynamical screening, which narrows a real doped crystal's gap, and only the hybrid has part of their exchange. The gap's narrowing by carriers missed our check: for Si in β-Ga₂O₃ and Zn in GaAs, HSE06 gave only about 12% of that inferred from measurements, and the meta-GGAs about 5%. For 11 isovalent dopants in tetrahedral hosts and In₂O₃, HSE06's change of gap, with the lattice free, always had the measured sign, and a median error of 0.02 eV, or 18% (15 to 34% in the meta-GGAs). It missed our check on the differences between one host's dopants. The array's shape matters. For 147 dopants in two shapes of cell, scaled to one concentration, r²SCAN's change of gap differed by a median of 0.012 eV (28% of it), and for one in ten by over 0.04 eV, or more than its own size. The edges are the host's own, at a point 0.70 Å⁻¹ from Γ and at Γ, and each is the mean of any states that the dopant splits, at one k-point of the cell. Its own states, a split-off one or another valley may lie further into the gap."], "members": [{"member": "1.67% of the Ga sites (6.3×10²⁰ cm⁻³)", "note": "It takes the site Ga 4i, beside 4 O.", "r²SCAN": -0.048, "TASK": -0.077, "LAK": -0.047}, {"member": "4.17% of the Ga sites (1.6×10²¹ cm⁻³)", "note": "It takes the site Ga 4i, beside 4 O. Another site or form lies close, and the other methods might prefer it. In HSE06, r²SCAN, TASK and LAK a band edge isn't well defined."}, {"member": "8.33% of the Ga sites (3.2×10²¹ cm⁻³)", "note": "It takes the site Ga 4i, beside 4 O. Another site or form lies close, and the other methods might prefer it. In HSE06, r²SCAN and LAK a band edge isn't well defined. In TASK other states lie between the host's edges, so the cell's own gap is narrower.", "TASK": 0.512}]}, {"quantity": "the change in the gap once the lattice is free, in eV", "methods_and_checks": ["Plane-wave PAW calculations in VASP 6.6.1 (our patched build) of ordered supercells with the undoped lattice, on r²SCAN's structures (with rVV10 in a layered host), with no spin–orbit coupling. Our own script unfolds their bands onto the host's. None of these functionals has the carriers' dynamical screening, which narrows a real doped crystal's gap, and only the hybrid has part of their exchange. The gap's narrowing by carriers missed our check: for Si in β-Ga₂O₃ and Zn in GaAs, HSE06 gave only about 12% of that inferred from measurements, and the meta-GGAs about 5%. For 11 isovalent dopants in tetrahedral hosts and In₂O₃, HSE06's change of gap, with the lattice free, always had the measured sign, and a median error of 0.02 eV, or 18% (15 to 34% in the meta-GGAs). It missed our check on the differences between one host's dopants. The array's shape matters. For 147 dopants in two shapes of cell, scaled to one concentration, r²SCAN's change of gap differed by a median of 0.012 eV (28% of it), and for one in ten by over 0.04 eV, or more than its own size. The edges are the host's own, at a point 0.70 Å⁻¹ from Γ and at Γ, and each is the mean of any states that the dopant splits, at one k-point of the cell. Its own states, a split-off one or another valley may lie further into the gap. To that is added the undoped host's change of gap, in r²SCAN, under the strain that would free the doped cell."], "members": [{"member": "1.67% of the Ga sites (6.3×10²⁰ cm⁻³)", "note": "It takes the site Ga 4i, beside 4 O.", "r²SCAN": -0.1, "TASK": -0.129, "LAK": -0.1}, {"member": "4.17% of the Ga sites (1.6×10²¹ cm⁻³)", "note": "It takes the site Ga 4i, beside 4 O. Another site or form lies close, and the other methods might prefer it. In HSE06, r²SCAN, TASK and LAK a band edge isn't well defined."}, {"member": "8.33% of the Ga sites (3.2×10²¹ cm⁻³)", "note": "It takes the site Ga 4i, beside 4 O. Another site or form lies close, and the other methods might prefer it. In HSE06, r²SCAN and LAK a band edge isn't well defined. In TASK other states lie between the host's edges, so the cell's own gap is narrower.", "TASK": 0.453}]}, {"quantity": "the lattice's mean linear strain over the dopants' density, in Å³", "methods_and_checks": ["r²SCAN in VASP 6.6.1 (our patched build): the stress of an ordered supercell, relaxed at the undoped lattice, over the host's stiffness. Against measured lattices, for 17 dopants in Si, Ge, diamond, GaAs, GaSb and two oxides, the median error in the strain over the dopants' density was 0.25 Å³, or 9%, with every sign right, which passed our check. In those oxides, Nb's in SrTiO₃ was 1% too large, and Sn's in In₂O₃ 37% too small. It has no layered host."], "members": [{"member": "1.67% of the Ga sites (6.3×10²⁰ cm⁻³)", "note": "It takes the site Ga 4i, beside 4 O.", "r²SCAN": 3.42}, {"member": "4.17% of the Ga sites (1.6×10²¹ cm⁻³)", "note": "It takes the site Ga 4i, beside 4 O. Another site or form lies close, and the other methods might prefer it. In HSE06, r²SCAN, TASK and LAK a band edge isn't well defined.", "r²SCAN": 1.37}, {"member": "8.33% of the Ga sites (3.2×10²¹ cm⁻³)", "note": "It takes the site Ga 4i, beside 4 O. Another site or form lies close, and the other methods might prefer it. In HSE06, r²SCAN and LAK a band edge isn't well defined. In TASK other states lie between the host's edges, so the cell's own gap is narrower.", "r²SCAN": 0.71}]}]}